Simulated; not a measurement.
{"subject": "Diffusion of B along the Σ11 (113)[1-10] symmetric tilt boundary of Al (fcc)", "series": ["Solutes and the host's own atoms diffusing along the Σ11 (113)[1-10] symmetric tilt boundary of Al (fcc), in which the moving element changes", "Diffusion of B along grain boundaries of Al (fcc), in which the boundary changes", "Diffusion of B along the Σ11 (113)[1-10] symmetric tilt boundary of metals, in which the host changes"], "method": "Plane-wave PAW r²SCAN, at a cutoff of 300 eV, with no spin–orbit coupling, zero-point energy, tunnelling or entropy. The periodic cell has 154 sites and one defect, 9.4 Å from its images. Its size is fixed, as are the atoms at its second boundary, 13.4 Å away. The perfect crystal's cell has 108 sites, and meshes that are about as dense. A learned potential proposed the defect's forms and the hops between them, some of several atoms at once, within about 4.5 Å of the boundary. An optimiser of ours then relaxed on r²SCAN's forces the forms that might be lowest, and the forms and saddles of the lowest routes, aiming at 0.03 eV/Å, on 4 k-points and with a Gaussian smearing of 0.25 eV. Those runs had no spin. Hops in which atoms pass from site to site in a ring round the cell were left out. Each relaxed hop was traced from end to end, in steps that move no atom by more than about 1 Å, so a short one may have no points but its ends and its top. No frequencies were calculated. Each energy is a single point on 24 k-points, with a search for lower electronic states, extrapolated from a smearing of 0.15 eV. There the program solves a few k-points and interpolates to the rest, and the search's trials take a coarser mesh. The other methods are such single points on r²SCAN's deciding structures, on 24 k-points, scaled to their own volume of Al: PBEsol (300 eV, lengths × 1.0048) and RPBE (300 eV, lengths × 1.0177). Lengths, charges and moments are r²SCAN's. A route is a chain of hops that carries B on without end, at least partly along the named direction, and its migration barrier is its highest point over that defect's lowest form. Each activation energy counts from the lowest state in its own cell, so where the boundary binds the mover it can have a higher one than the crystal and still carry more. An activation energy adds the cost of forming that defect from the lowest state of B in the same cell, with the host's atoms taken from or given to the perfect crystal. B was made to travel only as an interstitial.", "known_errors": "In random cases without a gap, a second search, twice as hard and on another potential, changed the easiest direction's value by 0.03 eV on average (2% of the mean value), and by over 0.1 eV in 4 of 32, and the other direction's by 0.02 eV on average (1% of the mean value), and by over 0.1 eV in 3 of 32. In tests, mostly of metals' grain boundaries, a new search in a cell of about twice the area changed the easiest direction's value by 0.15 eV on average (8% of the mean value), and by over 0.1 eV in 7 of 12, and the other direction's by 0.13 eV on average (6% of the mean value), and by over 0.1 eV in 3 of 11. One ordered boundary or interface at 0 K isn't a real one, which is more disordered and has many routes.", "lab_check": "This sort missed its lab check, of activation energies in metals. Differences between guests in one metal were off by 0.41 eV, or 148% of their measured size. Differences between metals' self-diffusion were off by 0.50 eV, or 54% of their measured size. Most guests' measurements are of the triple product, which includes segregation, and were compared with the route's top over the guest in the perfect crystal. The median of three of our higher-energy boundaries stood for a polycrystal. Each was taken in its easiest direction, though a real polycrystal needs the harder ones too.", "clean_boundary": {"method": "r²SCAN", "crystal": "fcc", "sigma": 11, "disorientation_deg": 50.48, "energy_J_m2": 0.238, "excess_volume_A": 0.19, "work_of_separation_J_m2": 1.95, "roomiest_hole_radius_A": 2.15, "roomiest_hole_radius_in_the_bulk_A": 2.0, "repeat_in_coincidence_cells": 1, "found_by": "A search of 2,033 trials on interatomic potentials, ranked by the learned PET-MAD, varied the grains' slide, the boundary's number of atoms and its repeat, at the crystal's composition. r²SCAN relaxed the lowest candidates, and this is the lowest of those that ended soundly, or the simplest that ties with it."}, "in_the_perfect_crystal": [{"defect": "B on a site", "searched": {"PET-MAD": {"starts": 5, "forms": 1}, "r²SCAN": {"forms": 1}}, "forms": [{"form": "A", "B": {"neighbours_A": {"Al": [2.1, 2.1, 2.1, 2.1, 2.22]}, "next_atom_beyond_those_A": 3.39, "Voronoi_volume_A3": 13.4, "from_the_nearest_Al_site_A": 1.82}, "over_the_lowest_form_eV": {"r²SCAN": 0.0}}], "lowest_form_over_the_lowest_state_of_B_here_eV": {"r²SCAN": 0.62}}, {"defect": "B as an interstitial", "searched": {"PET-MAD": {"starts": 19, "forms": 1, "paths": 3}, "r²SCAN": {"forms": 1, "paths": 1}}, "forms": [{"form": "A", "B": {"neighbours_A": {"Al": [2.12, 2.12, 2.12, 2.12, 2.12, 2.12]}, "next_atom_beyond_those_A": 3.52, "Voronoi_volume_A3": 9.5}, "over_the_lowest_form_eV": {"r²SCAN": 0.0}}], "lowest_form_over_the_lowest_state_of_B_here_eV": {"r²SCAN": 0.0, "PBEsol": 0.0, "RPBE": 0.0}, "main_hops": [{"hop": 1, "between_forms": ["A", "A"], "atoms_that_move_A": [["B", 2.82]], "B_at_the_top": {"neighbours_A": {"Al": [1.97, 1.97, 2.31, 2.31, 2.31, 2.31]}, "next_atom_beyond_those_A": 3.18, "Voronoi_volume_A3": 10.5}, "top_over_its_two_ends_eV": {"r²SCAN": [1.02, 1.02]}, "top_over_the_lowest_form_eV": {"r²SCAN": 1.02}}], "lowest_route_in_any_direction": {"hops_in_a_repeat": 1, "repeat_A": 2.83, "highest_hop": 1, "migration_barrier_eV": {"r²SCAN": 1.02, "PBEsol": 0.89, "RPBE": 0.84}}}], "at_the_boundary": [{"defect": "B on a site", "searched": {"PET-MAD": {"starts": 16, "forms": 3}, "r²SCAN": {"forms": 2}}, "forms": [{"form": "A", "B": {"height_A": 1.31, "neighbours_A": {"Al": [2.23, 2.24, 2.25, 2.26, 2.37, 2.39]}, "next_atom_beyond_those_A": 3.08, "Voronoi_volume_A3": 12.6, "from_the_nearest_Al_site_A": 0.87}, "over_the_lowest_form_eV": {"r²SCAN": 0.0}}], "lowest_form_over_the_lowest_state_of_B_here_eV": {"r²SCAN": 0.96, "PBEsol": 0.88, "RPBE": 0.8}}, {"defect": "B as an interstitial", "searched": {"PET-MAD": {"starts": 50, "forms": 5, "paths": 45}, "r²SCAN": {"forms": 3, "paths": 3}}, "forms": [{"form": "A", "B": {"height_A": 0.03, "neighbours_A": {"Al": [2.19, 2.2, 2.2, 2.21, 2.24, 2.24]}, "next_atom_beyond_those_A": 2.73, "Voronoi_volume_A3": 10.4}, "over_the_lowest_form_eV": {"r²SCAN": 0.0}}, {"form": "B", "B": {"height_A": 1.88, "neighbours_A": {"Al": [2.12, 2.12, 2.12, 2.13, 2.14, 2.17]}, "next_atom_beyond_those_A": 3.5, "Voronoi_volume_A3": 9.7}, "over_the_lowest_form_eV": {"r²SCAN": 0.42}}, {"form": "C", "B": {"height_A": 0.0, "neighbours_A": {"Al": [2.08, 2.09, 2.13, 2.13, 2.4, 2.41]}, "next_atom_beyond_those_A": 3.48, "Voronoi_volume_A3": 11.3}, "over_the_lowest_form_eV": {"r²SCAN": 0.63}}], "lowest_form_over_the_lowest_state_of_B_here_eV": {"r²SCAN": 0.0, "PBEsol": 0.0, "RPBE": 0.0}, "main_hops": [{"hop": 1, "between_forms": ["A", "C"], "atoms_that_move_A": [["B", 2.75]], "B_at_the_top": {"height_A": 0.11, "neighbours_A": {"Al": [2.04, 2.06, 2.1]}, "next_atom_beyond_those_A": 2.31, "Voronoi_volume_A3": 11.1}, "top_over_its_two_ends_eV": {"r²SCAN": [0.87, 0.24]}, "top_over_the_lowest_form_eV": {"r²SCAN": 0.87}}, {"hop": 2, "between_forms": ["B", "C"], "atoms_that_move_A": [["B", 2.37]], "B_at_the_top": {"height_A": 1.03, "neighbours_A": {"Al": [2.06, 2.08, 2.16, 2.27, 2.31, 2.57, 2.59]}, "next_atom_beyond_those_A": 2.93, "Voronoi_volume_A3": 10.5}, "top_over_its_two_ends_eV": {"r²SCAN": [0.54, 0.33]}, "top_over_the_lowest_form_eV": {"r²SCAN": 0.96}}, {"hop": 3, "between_forms": ["A", "B"], "atoms_that_move_A": [["B", 3.48]], "B_at_the_top": {"height_A": 1.18, "neighbours_A": {"Al": [2.0, 2.01, 2.22, 2.27, 2.28, 2.41]}, "next_atom_beyond_those_A": 3.17, "Voronoi_volume_A3": 10.8, "Bader_charge_e": -3.29}, "top_over_its_two_ends_eV": {"r²SCAN": [1.15, 0.73]}, "top_over_the_lowest_form_eV": {"r²SCAN": 1.15}}], "lowest_route_along_[1-10]": {"hops_in_a_repeat": 2, "repeat_A": {"[1-10]": 2.82, "[33-2]": 0.0}, "highest_hop": 1, "migration_barrier_eV": {"r²SCAN": 0.87, "PBEsol": 0.76, "RPBE": 0.67}}, "lowest_route_along_[33-2]": {"hops_in_a_repeat": 3, "repeat_A": {"[1-10]": 4.24, "[33-2]": 4.68}, "highest_hop": 3, "migration_barrier_eV": {"r²SCAN": 1.15, "PBEsol": 0.98, "RPBE": 0.88}}}], "result": {"in the perfect crystal": {"carried_in_r²SCAN_by": "B as an interstitial", "activation_energy_eV": {"r²SCAN": 1.02, "PBEsol": 0.89, "RPBE": 0.84}}, "along [1-10]": {"carried_in_r²SCAN_by": "B as an interstitial", "activation_energy_eV": {"r²SCAN": 0.87, "PBEsol": 0.76, "RPBE": 0.67}}, "along [33-2]": {"carried_in_r²SCAN_by": "B as an interstitial", "activation_energy_eV": {"r²SCAN": 1.15, "PBEsol": 0.98, "RPBE": 0.88}}, "segregation_energy_eV_negative_if_bound": {"r²SCAN": -0.73, "PBEsol": -0.57, "RPBE": -0.5}, "easiest_top_over_the_lowest_state_in_the_perfect_crystal_eV": {"r²SCAN": 0.14, "PBEsol": 0.19, "RPBE": 0.17}, "easiest_direction_less_the_perfect_crystal_eV": {"r²SCAN": -0.15, "PBEsol": -0.13, "RPBE": -0.17}, "agreement": "The methods agree on the sign. In r²SCAN, PBEsol and RPBE the activation energy is lower along the boundary. They span 0.04 eV, or 24% of the largest.", "with_the_segregation_energy_counted": {"about": "That difference plus the segregation energy is the change in the activation energy of the flux of B, while it's dilute and in equilibrium with the perfect crystal. A strongly bound one soon fills its sites, and then gains less.", "easiest_direction_less_the_perfect_crystal_eV": {"r²SCAN": -0.88, "PBEsol": -0.7, "RPBE": -0.67}, "agreement": "The methods agree on the sign. In r²SCAN, PBEsol and RPBE that flux has a lower activation energy along the boundary. They span 0.21 eV, or 24% of the largest."}, "log10_rates": {"about": "The common logarithm of (kT/h) exp(−E/kT), per second, with that activation energy as E. The prefactor is assumed, and entropies and correlation are left out, so it may be off by a few powers of ten.", "at_100_C": {"easiest direction": {"r²SCAN": 1.1, "PBEsol": 2.6, "RPBE": 3.8, "spread": 2.7}, "perfect crystal": {"r²SCAN": -0.9, "PBEsol": 0.9, "RPBE": 1.5, "spread": 2.4}}, "at_400_C": {"easiest direction": {"r²SCAN": 6.6, "PBEsol": 7.5, "RPBE": 8.1, "spread": 1.5}, "perfect crystal": {"r²SCAN": 5.5, "PBEsol": 6.5, "RPBE": 6.9, "spread": 1.4}}}}, "structures": {"of": "B as an interstitial, at the boundary, relaxed in r²SCAN", "cell_A": [[9.8863, 4.6841, 0.0], [0.0, 9.3683, 0.0], [0.0, 0.0, 26.8784]], "boundary_at_z_A": 13.44, "symbols": "Al Al Al Al Al Al Al Al Al Al Al Al Al Al Al Al Al Al Al Al Al Al Al Al Al Al Al Al Al Al Al Al Al Al Al Al Al Al Al Al Al Al Al Al Al Al Al Al Al Al Al Al Al Al Al Al Al Al Al Al Al Al Al Al Al Al Al Al Al Al Al Al Al Al Al Al Al Al Al Al Al Al Al Al Al Al Al Al Al Al Al Al Al Al Al Al Al Al Al Al Al Al Al Al Al Al Al Al Al Al Al Al Al Al Al Al Al Al Al Al Al Al Al Al Al Al Al Al Al Al Al Al Al Al Al Al Al Al Al Al Al Al Al Al Al Al Al Al Al Al Al Al Al Al B", "lowest_form_A": [[2.12, 2.37, 0.0], [0.71, 0.22, 1.34], [0.71, 0.22, 25.54], [3.53, 7.05, 0.0], [2.12, 4.9, 1.34], [2.12, 4.9, 25.54], [4.94, 11.73, 0.0], [3.53, 9.59, 1.34], [3.53, 9.59, 25.54], [6.36, 7.05, 0.0], [4.94, 4.9, 1.34], [4.94, 4.9, 25.54], [7.77, 11.73, 0.0], [6.36, 9.59, 1.34], [6.36, 9.59, 25.54], [9.18, 7.05, 0.0], [7.77, 4.9, 1.34], [7.77, 4.9, 25.54], [10.59, 11.73, 0.0], [9.18, 9.59, 1.34], [9.18, 9.59, 25.54], [3.53, 2.77, 2.46], [2.12, 0.65, 3.71], [2.12, 3.2, 4.89], [0.71, 1.07, 6.11], [3.53, 3.62, 7.3], [2.12, 1.49, 8.52], [2.12, 4.03, 9.7], [0.7, 1.9, 10.94], [3.53, 4.49, 12.1], [2.14, 2.38, 13.43], [3.55, 4.49, 14.78], [0.72, 1.89, 15.9], [2.13, 4.03, 17.17], [2.13, 1.49, 18.35], [3.54, 3.61, 19.57], [0.71, 1.06, 20.76], [2.12, 3.19, 21.99], [2.12, 0.64, 23.16], [3.53, 2.77, 24.41], [4.94, 7.45, 2.46], [3.53, 5.33, 3.71], [3.53, 7.88, 4.89], [2.12, 5.75, 6.12], [4.94, 8.3, 7.3], [3.53, 6.17, 8.53], [3.54, 8.72, 9.69], [2.11, 6.59, 10.95], [4.94, 9.16, 12.1], [3.53, 7.02, 13.43], [4.96, 9.16, 14.77], [2.12, 6.58, 15.92], [3.55, 8.72, 17.19], [3.54, 6.17, 18.35], [4.95, 8.3, 19.57], [2.13, 5.75, 20.76], [3.54, 7.88, 21.98], [3.53, 5.32, 23.16], [4.95, 7.45, 24.41], [6.36, 12.14, 2.46], [4.94, 10.02, 3.71], [4.94, 12.56, 4.89], [3.53, 10.43, 6.12], [6.35, 12.99, 7.3], [4.94, 10.86, 8.54], [4.94, 13.41, 9.72], [3.52, 11.28, 10.97], [6.36, 13.85, 12.1], [4.95, 11.7, 13.44], [6.37, 13.84, 14.77], [3.53, 11.28, 15.9], [4.95, 13.41, 17.16], [4.96, 10.86, 18.33], [6.36, 12.98, 19.57], [3.54, 10.43, 20.76], [4.94, 12.56, 21.98], [4.95, 10.01, 23.16], [6.36, 12.14, 24.42], [7.77, 7.45, 2.46], [6.35, 5.33, 3.71], [6.36, 7.88, 4.89], [4.95, 5.75, 6.12], [7.77, 8.3, 7.3], [6.35, 6.17, 8.54], [6.36, 8.72, 9.72], [4.95, 6.61, 10.97], [7.76, 9.17, 12.1], [6.37, 7.01, 13.44], [7.78, 9.17, 14.77], [4.96, 6.61, 15.9], [6.37, 8.72, 17.15], [6.36, 6.18, 18.34], [7.78, 8.3, 19.57], [4.95, 5.75, 20.75], [6.36, 7.88, 21.99], [6.36, 5.33, 23.16], [7.77, 7.45, 24.41], [9.18, 12.14, 2.46], [7.77, 10.02, 3.71], [7.77, 12.56, 4.89], [6.36, 10.44, 6.12], [9.18, 12.98, 7.3], [7.77, 10.86, 8.53], [7.76, 13.4, 9.7], [6.35, 11.3, 10.97], [9.16, 13.79, 12.06], [7.79, 11.7, 13.44], [9.16, 13.77, 14.83], [6.37, 11.29, 15.9], [7.77, 13.4, 17.19], [7.78, 10.85, 18.34], [9.19, 12.98, 19.57], [6.36, 10.43, 20.76], [7.77, 12.56, 21.98], [7.77, 10.01, 23.16], [9.18, 12.14, 24.42], [10.59, 7.45, 2.46], [9.18, 5.33, 3.71], [9.18, 7.88, 4.89], [7.77, 5.75, 6.12], [10.59, 8.3, 7.3], [9.18, 6.17, 8.52], [9.18, 8.72, 9.7], [7.79, 6.6, 10.98], [10.59, 9.11, 12.08], [9.18, 7.06, 13.42], [10.61, 9.11, 14.79], [7.79, 6.6, 15.89], [9.19, 8.71, 17.17], [9.19, 6.17, 18.35], [10.6, 8.3, 19.58], [7.78, 5.75, 20.76], [9.18, 7.88, 21.99], [9.18, 5.33, 23.16], [10.59, 7.45, 24.42], [12.01, 12.14, 2.46], [10.59, 10.02, 3.71], [10.59, 12.56, 4.89], [9.18, 10.44, 6.12], [12.0, 12.98, 7.3], [10.59, 10.85, 8.53], [10.59, 13.41, 9.7], [9.19, 11.27, 10.95], [12.03, 13.78, 12.06], [10.6, 11.55, 13.44], [12.05, 13.77, 14.83], [9.2, 11.27, 15.93], [10.6, 13.4, 17.18], [10.6, 10.85, 18.34], [12.01, 12.98, 19.57], [9.19, 10.43, 20.76], [10.59, 12.56, 21.99], [10.59, 10.01, 23.16], [12.0, 12.14, 24.42], [0.72, 0.65, 13.46]], "top_of_the_easiest_route_A": [[2.12, 2.37, 0.0], [0.71, 0.22, 1.34], [0.71, 0.22, 25.54], [3.53, 7.05, 0.0], [2.12, 4.9, 1.34], [2.12, 4.9, 25.54], [4.94, 11.73, 0.0], [3.53, 9.59, 1.34], [3.53, 9.59, 25.54], [6.36, 7.05, 0.0], [4.94, 4.9, 1.34], [4.94, 4.9, 25.54], [7.77, 11.73, 0.0], [6.36, 9.59, 1.34], [6.36, 9.59, 25.54], [9.18, 7.05, 0.0], [7.77, 4.9, 1.34], [7.77, 4.9, 25.54], [10.59, 11.73, 0.0], [9.18, 9.59, 1.34], [9.18, 9.59, 25.54], [3.53, 2.77, 2.46], [2.11, 0.65, 3.71], [2.11, 3.2, 4.89], [0.7, 1.07, 6.11], [3.52, 3.63, 7.29], [2.12, 1.49, 8.51], [2.13, 4.02, 9.69], [0.72, 1.9, 10.9], [3.51, 4.44, 12.11], [2.14, 2.2, 13.43], [3.55, 4.43, 14.77], [0.74, 1.86, 15.96], [2.15, 4.0, 17.19], [2.14, 1.46, 18.36], [3.54, 3.6, 19.58], [0.72, 1.05, 20.76], [2.12, 3.18, 21.99], [2.12, 0.64, 23.16], [3.53, 2.76, 24.42], [4.94, 7.46, 2.46], [3.53, 5.34, 3.71], [3.53, 7.89, 4.88], [2.11, 5.76, 6.11], [4.93, 8.32, 7.3], [3.54, 6.18, 8.5], [3.51, 8.74, 9.73], [2.17, 6.54, 10.89], [4.93, 9.18, 12.09], [3.72, 7.03, 13.43], [4.97, 9.17, 14.78], [2.18, 6.54, 16.0], [3.54, 8.71, 17.15], [3.56, 6.16, 18.37], [4.95, 8.3, 19.57], [2.13, 5.74, 20.77], [3.54, 7.87, 21.99], [3.54, 5.32, 23.17], [4.95, 7.45, 24.42], [6.35, 12.14, 2.46], [4.94, 10.02, 3.71], [4.94, 12.57, 4.88], [3.53, 10.44, 6.11], [6.34, 13.0, 7.29], [4.94, 10.88, 8.53], [4.93, 13.4, 9.71], [3.52, 11.26, 10.97], [6.3, 13.86, 12.1], [4.98, 11.68, 13.43], [6.35, 13.85, 14.77], [3.54, 11.24, 15.9], [4.96, 13.39, 17.16], [4.96, 10.85, 18.34], [6.36, 12.98, 19.58], [3.55, 10.42, 20.76], [4.95, 12.56, 21.99], [4.95, 10.01, 23.16], [6.36, 12.13, 24.42], [7.77, 7.46, 2.46], [6.35, 5.33, 3.71], [6.35, 7.89, 4.89], [4.94, 5.76, 6.1], [7.76, 8.32, 7.3], [6.34, 6.19, 8.51], [6.34, 8.78, 9.7], [4.95, 6.62, 10.95], [7.77, 9.23, 12.1], [6.42, 7.04, 13.43], [7.8, 9.2, 14.78], [4.97, 6.6, 15.92], [6.36, 8.74, 17.17], [6.37, 6.17, 18.36], [7.77, 8.29, 19.58], [4.96, 5.74, 20.77], [6.36, 7.87, 21.99], [6.36, 5.32, 23.17], [7.77, 7.45, 24.42], [9.18, 12.14, 2.46], [7.77, 10.02, 3.71], [7.76, 12.57, 4.88], [6.35, 10.45, 6.12], [9.17, 13.0, 7.29], [7.78, 10.88, 8.54], [7.74, 13.42, 9.68], [6.39, 11.33, 10.98], [9.02, 14.07, 11.96], [7.88, 11.76, 13.46], [9.09, 13.97, 14.88], [6.4, 11.31, 15.9], [7.77, 13.39, 17.18], [7.79, 10.85, 18.34], [9.19, 12.97, 19.58], [6.36, 10.42, 20.76], [7.78, 12.55, 21.99], [7.77, 10.01, 23.16], [9.18, 12.13, 24.42], [10.59, 7.46, 2.46], [9.18, 5.33, 3.71], [9.18, 7.89, 4.89], [7.76, 5.76, 6.11], [10.58, 8.31, 7.29], [9.16, 6.2, 8.51], [9.17, 8.75, 9.69], [7.71, 6.71, 10.91], [10.58, 9.02, 12.04], [9.18, 7.09, 13.44], [10.61, 8.99, 14.84], [7.75, 6.66, 15.93], [9.19, 8.71, 17.19], [9.19, 6.16, 18.36], [10.6, 8.28, 19.58], [7.78, 5.74, 20.76], [9.18, 7.87, 21.99], [9.18, 5.32, 23.17], [10.59, 7.45, 24.42], [12.0, 12.14, 2.46], [10.59, 10.02, 3.71], [10.59, 12.57, 4.88], [9.18, 10.44, 6.11], [12.0, 12.99, 7.3], [10.58, 10.86, 8.51], [10.56, 13.42, 9.66], [9.27, 11.34, 11.03], [11.81, 13.69, 12.11], [11.08, 11.13, 13.46], [11.9, 13.69, 14.74], [9.25, 11.26, 15.94], [10.6, 13.38, 17.19], [10.61, 10.83, 18.37], [12.02, 12.97, 19.58], [9.19, 10.42, 20.76], [10.6, 12.55, 21.99], [10.6, 10.01, 23.17], [12.01, 12.14, 24.42], [0.05, -1.23, 13.33]]}, "run_times": ["search for forms and paths on the learned potential PET-MAD, 10 runs (108 to 155 atoms): 1 to 518 s each on 8 vCPUs (AMD EPYC 9755).", "search for forms and paths on the learned potential PET-MAD (155 atoms): 754 s on 16 vCPUs (Intel Xeon 6975P-C).", "force constants on the learned potential PET-MAD, from which DFT's optimiser starts, 4 runs (154 to 155 atoms): 66 to 170 s each on 8 vCPUs (AMD EPYC 9755).", "r²SCAN relaxations of forms, paths and saddles in the DFT code, 4 runs (154 to 155 atoms): 15 to 29 s each on one H100.", "r²SCAN single point, with a search for lower electronic states, in the DFT code, 10 runs (108 to 155 atoms): 12 to 25 s each on one H100.", "PBEsol stresses of the perfect crystal, for its lattice, in the DFT code (1 atoms): 4 s on 16 vCPUs (AMD EPYC).", "PBEsol single point, with a search for lower electronic states, in the DFT code, 7 runs (108 to 155 atoms): 11 to 18 s each on one H100.", "RPBE stresses of the perfect crystal, for its lattice, in the DFT code (1 atoms): 4 s on 16 vCPUs (AMD EPYC).", "RPBE single point, with a search for lower electronic states, in the DFT code, 7 runs (108 to 155 atoms): 11 to 18 s each on one H100.", "r²SCAN single point, with a search for lower electronic states, in the DFT code (154 atoms): 111 s on 16 vCPUs (AMD EPYC).", "PBEsol single point, with a search for lower electronic states, in the DFT code (154 atoms): 78 s on 16 vCPUs (AMD EPYC).", "RPBE single point, with a search for lower electronic states, in the DFT code (154 atoms): 84 s on 16 vCPUs (AMD EPYC).", "r²SCAN relaxations of forms, paths and saddles in the DFT code, 3 runs (108 to 109 atoms): 123 to 218 s each on 8 vCPUs (AMD EPYC 9755).", "r²SCAN single point, with a search for lower electronic states, in the DFT code (108 atoms): 95 s on 8 vCPUs (AMD EPYC).", "PBEsol single point, with a search for lower electronic states, in the DFT code (108 atoms): 39 s on 8 vCPUs (AMD EPYC).", "RPBE single point, with a search for lower electronic states, in the DFT code (108 atoms): 50 s on 8 vCPUs (AMD EPYC)."]}